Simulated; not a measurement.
{"formula": "Tl5BiS4", "space_group": "C2/m", "property": "effective masses", "method": {"name": "r²SCAN+rVV10 without spin–orbit coupling or phonons, as the bare bands' conductivity masses, averaged over each edge's carriers at 300 K", "program": "The DFT code and BoltzTraP2 26.3.1", "known_error": "Without spin–orbit coupling, masses in compounds of Tl, Pb, Bi, Po or At can be far off, and in our tests on two lead chalcogenides were about four times the measured ones or more."}, "notes": ["A carrier's mass is the harmonic mean over directions.", "The distance to the next band is the least at one k-point, among the states within 0.1 eV of the edge.", "Spin–orbit coupling on its heavy atoms can change the masses markedly.", "Coordinates of k are in the reciprocal axes of the conventional cell.", "The remaining notes are on the crystal's structure and ground state.", "Without spin–orbit coupling, the gap in r²SCAN+rVV10 of a compound of Pb, Bi or Po can be far wider than the real one, as it is in PbTe and Bi₂Te₃.", "With spin–orbit coupling a gap in r²SCAN+rVV10 is usually too narrow, so it needn't be nearer the real one than the gap without."], "caution": "Some of these results are doubtful; see the notes after them.", "structure": {"cell": {"a": 17.992, "b": 4.122, "c": 8.269, "beta": 111.9}, "sites": [["Tl", "2a", 0, 0, 0], ["Tl", "4i", 0.3014, 0, 0.1897], ["Tl", "4i", 0.3459, 0, 0.7121], ["Bi", "2c", 0, 0, 0.5], ["S", "4i", 0.1619, 0, 0.5354], ["S", "4i", 0.4664, 0, 0.2477]], "relaxed_in": "r²SCAN+rVV10", "starting_structure": "a calculated one from the Alexandria database"}, "values": {"electron_mass_mₑ": 0.3, "electron_masses_by_direction_mₑ": {"at 16° from the normal to the bc plane": 0.21, "along b": 0.3, "at 16° from c": 0.49}, "electron_density_of_states_mass_mₑ": 0.91, "effective_density_of_conduction_states_at_300_K_per_cm3": 2.2e+19, "conduction_bottom_at": "near k = (0.6, 0.43, −0.16)", "distance_to_the_next_conduction_band_eV": 0.93, "hole_mass_mₑ": 0.48, "hole_masses_by_direction_mₑ": {"along b": 0.41, "at 3° from the normal to the ab plane": 0.44, "at 3° from a": 0.62}, "hole_density_of_states_mass_mₑ": 0.98, "effective_density_of_valence_states_at_300_K_per_cm3": 2.4e+19, "valence_top_at": "zone-boundary point k = (1, 0, 0)", "distance_to_the_next_valence_band_eV": 0.34}, "ground_state": {"method": "r²SCAN+rVV10", "program": "dft", "energy_above_hull_meV_per_atom": 22, "magnetic_order": "none"}, "notes_on_the_results": {"notes": ["HSE06 puts the valence top near k = (0.12, 0, −0.37), so the holes' masses may differ from these."]}, "run_times": {"this_property": ["r²SCAN+rVV10 single point with band energies, 6 runs (10 atoms, 80 k-points): from 8 s (bands at 280 k-points) to 16 s (bands at 247 k-points) on 16 vCPUs, summing to 69 s.", "r²SCAN+rVV10 single point with band energies (10 atoms, 80 k-points, bands at 1 k-point): 7 s on 4 vCPUs (AMD EPYC).", "BoltzTraP2, band interpolation and Boltzmann transport (10 atoms, 3 bands, 584 irreducible k-points): 22 s on 4 vCPUs (AMD EPYC).", "Together these used 20 vCPU-minutes."]}}